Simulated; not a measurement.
{"formula": "Gd3CuSnS7", "space_group": "P6_3", "property": "magnetic ground state among collinear orders", "method": {"name": "r²SCAN", "program": "dft", "known_error": "On compounds whose moments are Gd's in our tests, it told rightly whether a magnet has a net moment or is an antiferromagnet in 74 of 88, and gave a net moment to 14 of the 68 antiferromagnets. Its competing phases and elements may have used any of our builds. Put on one zero, their energies agreed within 0.13 meV per atom in nine of ten, but about one magnetic run in fifty ended in another state."}, "notes": ["The moments are spins alone, and a site's is that within a sphere whose radius is about 0.4 of its atom's shortest bond.", "The values with spin–orbit coupling rest on a further run, with no atom moved and the spins started along c. All the others leave it out.", "The gap in r²SCAN is typically 20 to 30% too narrow, by our tests."], "caution": "Some of these results are doubtful; see the notes after them.", "structure": {"cell": {"a": 9.825, "c": 6.261}, "sites": [["Gd", "6c", 0.151, 0.3601, 0], ["Cu", "2a", 0, 0, 0.1086], ["Sn", "2b", "1/3", "2/3", 0.4331], ["S", "2b", "1/3", "2/3", 0.8132], ["S", "6c", 0.0836, 0.5622, 0.2573], ["S", "6c", 0.1133, 0.2588, 0.5777]], "relaxed_in": "r²SCAN", "starting_structure": "a calculated one from the Materials Project"}, "values": {"magnetic_order": "ferrimagnetic", "kind_of_order_is_decided_in_this_method": false, "net_moment_μB_per_formula_unit": 7.0, "magnetisation_T": 0.31, "site_moments_μB": {"Gd": [6.97, -6.97]}, "with_spin_orbit": {"sizes_of_spin_moments_μB": {"Gd": 6.94}, "net_spin_moment_μB_per_formula_unit": 6.97}, "without_it_on_the_same_k_points": {"sizes_of_spin_moments_μB": {"Gd": 6.97}, "net_spin_moment_μB_per_formula_unit": 7.0}, "list_of_orders": [{"order": "spins opposed in 1/3 of the Gd–Gd pairs at 4.39 Å, 2/3 at 5.33 Å and 1/3 at 5.86 Å", "energy_meV_per_magnetic_atom": -0.5}, {"order": "spins opposed in half of the Gd–Gd pairs at 4.39 Å, 2/3 at 5.33 Å and half at 5.86 Å", "energy_meV_per_magnetic_atom": -0.5}, {"order": "the ground state's order (spins opposed in 2/3 of the Gd–Gd pairs at 4.39 Å, 2/3 at 5.33 Å and none at 5.86 Å)", "energy_meV_per_magnetic_atom": -0.4}, {"order": "spins opposed in 2/3 of the Gd–Gd pairs at 4.39 Å, 2/3 at 5.33 Å and 1/3 at 5.86 Å", "energy_meV_per_magnetic_atom": -0.4}, {"order": "parallel spins", "energy_meV_per_magnetic_atom": 0}]}, "ground_state": {"method": "r²SCAN", "program": "dft", "energy_above_hull_meV_per_atom": 0}, "notes_on_the_results": {"notes": ["By their coarse meshes of k-points, the list's energies can be several meV off.", "The lowest orders that were compared lie within 1 meV per magnetic atom of each other, so in this method the crystal would order only below about 10 K, if at all, unless other pairs of spins couple more strongly.", "The magnetic order is undecided, since the lowest states are too close to rank with confidence. One of them has opposed spins and no net moment, and the values are for another. Spins are opposed in 2/3 of the Gd–Gd pairs at 4.39 Å and in 2/3 at 4.55 Å. The pairs that S bridges at over 140° are Gd–S–Gd at 5.33 Å (146°), 2/3 opposed; and Gd–S–Gd at 5.86 Å (152°), all parallel.", "This is the lowest state found from 14 collinear starts. The list's distances and energies, per Gd, are from rougher runs with fewer k-points, on the structure relaxed from parallel spins. With the full k-points, and relaxed only where that promised a gain, this state lies 0.4 meV per Gd below parallel spins. Relaxing this order promised next to no gain, so its structure is the one to which the parallel start relaxed. The order that is lowest in the list has no final run to set against this one, so the pattern of the opposed spins is in doubt. In the rougher runs, an opposed order at +0.3 meV per Gd has a gap in r²SCAN that is 0.09 eV wider than parallel spins'. The list leaves out further states, from −0.4 up."]}}